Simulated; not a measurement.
{"formula": "Li4Mn3O7", "space_group": "P-1", "property": "magnetic ground state among collinear orders", "method": {"name": "r²SCAN+U (U = 1.7 eV on Mn)", "program": "dft", "known_error": "On oxides and halides with a U in our tests, it told rightly whether a magnet has a net moment or is an antiferromagnet in 158 of 184, missed measured ordered moments by 0.3 μB on average, and gave an order to 10 of 11 that really have none. Its competing phases and elements may have used any of our builds. Put on one zero, their energies agreed within 0.13 meV per atom in nine of ten, but about one magnetic run in fifty ended in another state."}, "notes": ["The moments are spins alone, and a site's is that within a sphere whose radius is about 0.4 of its atom's shortest bond.", "A label such as Mn1 counts that element's sites, in the structure's order.", "In our tests on oxides, the gap in r²SCAN with a U missed measured ones by 0.5 eV on average, and was about as often too wide as too narrow."], "caution": "Some of these results are doubtful; see the notes after them.", "structure": {"cell": {"a": 5.01, "b": 5.276, "c": 9.926, "alpha": 102.6, "beta": 101.4, "gamma": 95.51}, "sites": [["Li", "1a", 0, 0, 0], ["Li", "1b", 0, 0, 0.5], ["Li", "2i", 0.1368, 0.5715, 0.1436], ["Li", "2i", 0.2976, 0.1671, 0.2866], ["Li", "2i", 0.4039, 0.7058, 0.4334], ["Mn", "2i", 0.1432, 0.5697, 0.642], ["Mn", "2i", 0.285, 0.1409, 0.782], ["Mn", "2i", 0.4269, 0.7136, 0.9285], ["O", "2i", 0.027, 0.7459, 0.3218], ["O", "2i", 0.0827, 0.7671, 0.8168], ["O", "2i", 0.1968, 0.3795, 0.4663], ["O", "2i", 0.2312, 0.3388, 0.9625], ["O", "2i", 0.3302, 0.8937, 0.6186], ["O", "2i", 0.3691, 0.911, 0.1049], ["O", "2i", 0.4848, 0.5151, 0.7496]], "relaxed_in": "r²SCAN+U (U = 1.7 eV on Mn)", "starting_structure": "a calculated one from the Alexandria database"}, "values": {"magnetic_order": "ferrimagnetic", "kind_of_order_is_decided_in_this_method": false, "net_moment_μB_per_formula_unit": 3.0, "magnetisation_T": 0.28, "site_moments_μB": {"Mn1": 2.63, "Mn2": 3.3, "Mn3": -3.29, "O2": 0.06, "O4": -0.06, "O6": -0.06, "O7": 0.06}, "list_of_orders": [{"order": "spins opposed in none of the Mn1–Mn1 pairs at 2.80 Å, all of the Mn1–Mn3 pairs at 2.84 Å, none of the Mn1–Mn2 pairs at 2.98 Å and all of the Mn1–Mn1 pairs at 4.99 Å", "energy_meV_per_magnetic_atom": -32}, {"order": "the ground state's order (spins opposed in none of the Mn1–Mn1 pairs at 2.80 Å, all of the Mn1–Mn3 pairs at 2.84 Å, none of the Mn1–Mn2 pairs at 2.98 Å and none of the Mn1–Mn1 pairs at 4.99 Å)", "energy_meV_per_magnetic_atom": -32}, {"order": "spins opposed in all of the Mn1–Mn1 pairs at 2.80 Å, all of the Mn1–Mn3 pairs at 2.84 Å, none of the Mn1–Mn2 pairs at 2.98 Å and none of the Mn1–Mn1 pairs at 4.99 Å", "energy_meV_per_magnetic_atom": -30}, {"order": "parallel spins", "energy_meV_per_magnetic_atom": 0}]}, "ground_state": {"method": "r²SCAN+U", "program": "dft", "energy_above_hull_meV_per_atom": 30}, "notes_on_the_results": {"notes": ["By their coarse meshes of k-points, the list's energies can be several meV off.", "The magnetic order is undecided, since the lowest states are too close to rank with confidence. One of them has opposed spins and no net moment, and the values are for another. Spins are parallel out to 2.80 Å, and opposed in all of the Mn1–Mn3 pairs at 2.82 Å and in all of the Mn2–Mn3 pairs at 2.85 Å.", "No state is clearly lower than this one, of those found from 42 collinear starts. The list's distances and energies, per Mn, are from rougher runs with fewer k-points, on the structure relaxed from parallel spins. With the two compared states relaxed and with the full k-points, this state lies 33 meV per Mn below parallel spins. The gap depends on the order: in r²SCAN+U and on the same k-points, another state, with opposed spins and no net moment, has a gap that is 0.19 eV wider. The list leaves out further states, from −30 up.", "The electrons with a U may settle in several states, and this is the lowest that a search found in this cell."]}}